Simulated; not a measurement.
{"formula": "Y2HfZrP4", "space_group": "P2/m", "property": "optical response and colour of a metal", "method": {"name": "r²SCAN", "program": "dft", "known_error": "In our tests on 21 metals, its reflectance near 633 nm missed the measured one by 4 percentage points in the median, but by 19 to 28 in copper, TiN and AuAl₂, and in an earlier test by 38 in VN."}, "notes": ["The spectrum is that of independent particles, without local fields or spin–orbit coupling. The free electrons' damping isn't calculated, but taken as 0.1 eV. The transitions between bands are smeared by 0.1 eV, and their lifetimes, which would smooth peaks and dips, are left out.", "A reflectance is a flat surface's at normal incidence, and the colour is that of its mirror reflection in daylight. They and ε are means over polarisations. The film is free-standing and has that mean ε, and the sunlight is AM1.5G. The sphere is far smaller than the wavelength, and a value for a range is a mean over photon energy. The dip is the lowest clear local minimum from 390 to 750 nm, and its place is only rough.", "The lowest plasmon is taken as the first energy at which ε₁ rises through zero with an ε₂ under 2, or under 5 if that zero is sharp. The strongest peak of energy loss can lie far higher. Over 8 eV ε₁ often grazes zero, so the plasmon can be many eV wide, and another zero could have counted. Its energy hasn't been tested against measurement."], "values": {"unscreened_plasma_energy_of_free_electrons_eV": 5.0, "least_unscreened_plasma_energy_over_polarisations_eV": 4.85, "polarisation_of_plasmon_and_onset": "none, as they are those of the mean ε", "lowest_plasmon_eV": 17.84, "interband_onset_eV": null, "reflectance_percent": {"450 nm": 39, "550 nm": 32, "633 nm": 29, "650 nm": 29}, "permittivity_at_633_nm": {"ε1": 5.3, "ε2": 6.9}, "dip_in_reflectance": {"wavelength_nm": 710, "reflectance_percent": 28}, "interband_ε2": {"0.5 eV": 12, "0.75 eV": 8.1, "1 eV": 6.8, "1.25 eV": 5.3, "1.5 eV": 5.2, "2 eV": 6.7, "3 eV": 10, "5 eV": 10}, "colour_CIELAB": {"L*": 64, "a*": -1, "b*": -7, "C*": 8}, "sunlight_absorbed_by_an_opaque_piece_percent": 53, "daylight_through_a_10_nm_film_percent": 46, "width_of_hyperbolic_range_eV": 0.0, "absorption_of_a_small_sphere_in_water_um2_per_um3": {"400 to 700 nm": 13, "700 to 1350 nm": 14}, "mean_interband_ε2_from_800_to_2500_nm": 6.7}, "structure": {"cell": {"a": 6.652, "b": 3.84, "c": 6.716, "beta": 109.28}, "sites": [["Y", "1a", 0, 0, 0], ["Y", "1e", 0.5, 0.5, 0], ["Hf", "1f", 0, 0.5, 0.5], ["Zr", "1g", 0.5, 0, 0.5], ["P", "2m", 0.2418, 0, 0.732], ["P", "2n", 0.2534, 0.5, 0.2665]], "relaxed_in": "r²SCAN", "starting_structure": "a calculated one from the Alexandria database"}, "ground_state": {"method": "r²SCAN", "program": "dft", "energy_above_hull_meV_per_atom": 18, "magnetic_order": "none"}, "notes_on_the_results": {"notes": ["The free electrons' plasma energy is 5.00 eV (5.1 at 5° from a, 5.1 along b and 4.8 nearly perpendicular to the ab plane). The mean ε₁ first rises through zero at 1.49 eV, but with an ε₂ of 5.9 that is too damped to count as a plasmon. The lowest zero that is sharp, or has little loss, is the plasmon at 17.84 eV.", "Up to 8 eV, the mean ε₂ of the transitions between bands has a local peak of 11 at 2.8 eV. It is already over 1 at 0.3 eV, the lowest energy that is looked at, so no onset is given. A clear window, in which it stays under 1 just above the plasmon, is looked for only where the plasmon lies under 5 eV.", "Between 0.5 and 5 eV, a small sphere of it in water absorbs with its most prominent peak at 1.37 eV, where its cross-section for each volume is 24 μm² per μm³ and ε is −3.0 + 5.7i for the polarisation that absorbs most. By 5 eV that cross-section has risen further, to 40. The sphere's plasmon needs ε₁ near −3.5 and a small ε₂.", "From 5.98 eV to 6.24 eV, ε₁ is negative for one polarisation and positive for another, and that is the widest of several such stretches. But to count as hyperbolic it has to be larger in size than ε₂ in both, and no such range is 0.05 eV wide. Within that stretch it comes nearest at 6.16 eV, where ε is −0.48 + 8.7i along b and 0.23 + 8.2i perpendicular to the ab plane."]}, "run_times": {"this_property": ["r²SCAN single point with independent-particle optics (8 atoms, 384 k-points, 192-point k-mesh for the optics, 108 bands, k·p interpolation between the k-points): 1.9 min on 4 vCPUs (AMD EPYC)."]}}